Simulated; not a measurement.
{"formula": "Sr2Pd2Ag", "space_group": "Immm", "property": "optical response and colour of a metal", "method": {"name": "r²SCAN", "program": "dft", "known_error": "In our tests on 21 metals, its reflectance near 633 nm missed the measured one by 4 percentage points in the median, but by 19 to 28 in copper, TiN and AuAl₂, and in an earlier test by 38 in VN."}, "notes": ["The spectrum is that of independent particles, without local fields or spin–orbit coupling. The free electrons' damping isn't calculated, but taken as 0.1 eV. The transitions between bands are smeared by 0.1 eV, and their lifetimes, which would smooth peaks and dips, are left out.", "A reflectance is a flat surface's at normal incidence, and the colour is that of its mirror reflection in daylight. They and ε are means over polarisations. The film is free-standing and has that mean ε, and the sunlight is AM1.5G. The sphere is far smaller than the wavelength, and a value for a range is a mean over photon energy.", "r²SCAN puts the filled d bands of Ag too high, so any transitions from them begin too low, in a true metal by some tenths of an eV.", "The lowest plasmon is taken as the first energy at which ε₁ rises through zero with an ε₂ under 2, or under 5 if that zero is sharp. The strongest peak of energy loss can lie far higher."], "structure": {"cell": {"a": 4.642, "b": 5.855, "c": 8.981}, "sites": [["Sr", "4i", 0, 0, 0.2999], ["Pd", "4g", 0, 0.263, 0], ["Ag", "2b", 0, 0.5, 0.5]], "relaxed_in": "r²SCAN", "starting_structure": "a calculated one from the Alexandria database"}, "values": {"unscreened_plasma_energy_of_free_electrons_eV": 4.26, "least_unscreened_plasma_energy_over_polarisations_eV": 3.69, "polarisation_of_plasmon_and_onset": "along b", "lowest_plasmon_eV": 6.46, "interband_onset_eV": null, "reflectance_percent": {"450 nm": 43, "550 nm": 44, "633 nm": 46, "650 nm": 47}, "permittivity_at_633_nm": {"ε1": -0.93, "ε2": 9.7}, "interband_ε2": {"0.5 eV": 19, "0.75 eV": 25, "1 eV": 26, "1.25 eV": 14, "1.5 eV": 13, "2 eV": 9.5, "3 eV": 7.0, "5 eV": 4.5}, "plasmonic_quality_−ε1/ε2_at_633_nm": 0.1, "colour_CIELAB": {"L*": 72, "a*": 0, "b*": 1, "C*": 1}, "sunlight_absorbed_by_an_opaque_piece_percent": 48, "daylight_through_a_10_nm_film_percent": 40, "width_of_hyperbolic_range_eV": 0.0, "absorption_of_a_small_sphere_in_water_um2_per_um3": {"400 to 700 nm": 24, "700 to 1350 nm": 9.0}, "mean_interband_ε2_from_800_to_2500_nm": 20}, "ground_state": {"method": "r²SCAN", "program": "dft", "energy_above_hull_meV_per_atom": 0, "magnetic_order": "none"}, "notes_on_the_results": {"notes": ["The free electrons' plasma energy is 4.26 eV (4.5 along a, 4.6 along b and 3.7 along c). The plasmon is given for light polarised along b, where the crystal conducts best. With the transitions between bands, the lowest plasmon lies at 6.46 eV, where that polarisation's ε₁ rises through zero and ε₂, with the free electrons' part, is 1.6. By axis, the lowest plasmons are: 6.91 eV along a, 6.46 eV along b and none under 8 eV (a zero at 1.27 eV is too damped) along c.", "Up to 8 eV, the mean ε₂ of the transitions between bands has a local peak of 29 at 0.9 eV. For light polarised along b, the ε₂ of the transitions between bands is already over 1 at 0.3 eV, the lowest energy that is looked at, so no onset is given. A clear window, in which it stays under 1 just above the plasmon, is looked for only where the plasmon lies under 5 eV.", "At 633 nm, by axis, ε is −3.2 + 9.0i along a, −4.5 + 11i along b and 5.0 + 8.6i along c. Depending on the polarisation, it reflects 50% along a, 54% along b and 33% along c, a contrast of 21 points.", "The absorption of a small sphere of it in water has no strong, clear peak between 0.5 and 5 eV, but rises to 100 μm² per μm³ by 5 eV. The sphere's plasmon needs ε₁ near −3.5 and a small ε₂.", "From 1.27 eV to 4.35 eV, ε₁ is negative for one polarisation and positive for another, and that is the widest of several such stretches. But to count as hyperbolic it has to be larger in size than ε₂ in both, and no such range is 0.05 eV wide. Within that stretch it comes nearest at 1.72 eV, where ε is −8.7 + 11i along a, −6.9 + 14i along b and 5.1 + 6.7i along c."]}, "run_times": {"this_property": ["r²SCAN single point with independent-particle optics (5 atoms, 576 k-points, 288-point k-mesh for the optics, 94 bands, k·p interpolation between the k-points): 75 s on 4 vCPUs (AMD EPYC)."]}}